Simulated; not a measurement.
{"formula": "CaAg2Te2", "space_group": "P-3m1", "property": "relaxed structure and formation energy", "method": {"name": "r²SCAN+rVV10", "program": "dft", "known_error": "On compounds with a large volume per atom in our tests, it missed measured formation enthalpies by 0.06 eV per atom and volumes by 1.7% on average. Its competing phases and elements may have used any of our builds. Put on one zero, their energies agreed within 0.13 meV per atom in nine of ten, but about one magnetic run in fifty ended in another state."}, "notes": ["A learned potential took the relaxation's first steps, and DFT finished it. No distortion of lower symmetry was looked for, except any that an order of spins or orbitals brings, so the crystal may be unstable against one.", "The values with spin–orbit coupling rest on a further run, with no atom moved. All the others leave it out.", "The hull is built from a list of measured and predicted phases of these elements, in the same method. Most of those were relaxed by a learned potential and then loosely by DFT, which in a few left the potential's cell as it was.", "In our tests the cohesive energies of 22 transition metals missed by 0.4 eV per atom on average, and a compound carries its elements' errors in proportion.", "The formation energy is relative to fcc Ag, fcc Ca and trigonal Te.", "r²SCAN+rVV10 puts Cu's and Ag's filled d levels too high, so such a compound's gap is typically 0.6 to 1.1 eV too narrow, and can close.", "With spin–orbit coupling a gap in r²SCAN+rVV10 is usually too narrow, so it needn't be nearer the real one than the gap without."], "values": {"formation_energy_eV_per_atom": -0.796, "energy_above_hull_meV_per_atom": 23, "cohesive_energy_eV_per_atom": 3.51, "band_gap_eV": 1.46, "gap_is_direct": true, "least_direct_gap_eV": 1.46, "density_g_per_cm3": 6.28, "volume_Å3_per_atom": 27.04, "magnetic_order": "none", "formation_energy_with_spin_orbit_eV_per_atom": -0.788, "band_gap_with_spin_orbit_eV": 1.23, "least_direct_gap_with_spin_orbit_eV": 1.23, "dimensions_of_bonding": 3, "is_polar": false, "nearest_neighbours_Å": {"Ag–Te": 2.83, "Ca–Te": 3.16}, "neighbours": {"Ag": "4 Te (1 at 2.83 and 3 at 2.89 Å) and 3 Ag at 3.09 Å [AgTe₄ tetrahedron, angles 104 to 115°]", "Ca": "6 Te at 3.16 Å [CaTe₆ octahedron]", "Te": "4 Ag (1 at 2.83 and 3 at 2.89 Å) and 3 Ca at 3.16 Å"}, "shortest_distances_of_other_pairs_Å": {"Ag–Ca": 3.95}, "lowest_mixture_of_other_formulas": [{"formula": "Ag2Te", "space_group": "P2_1/c", "share_of_atoms": 0.6, "formation_energy_eV_per_atom": -0.081, "structure_is_from": "the Materials Project"}, {"formula": "CaTe", "space_group": "Fm-3m", "share_of_atoms": 0.4, "formation_energy_eV_per_atom": -1.927, "structure_is_from": "the Materials Project"}], "energy_above_that_mixture_meV_per_atom": 23}, "structure": {"cell": {"a": 4.551, "c": 7.538}, "sites": [["Ag", "2d", "1/3", "2/3", 0.392], ["Ca", "1a", 0, 0, 0], ["Te", "2d", "1/3", "2/3", 0.7676]], "relaxed_in": "r²SCAN+rVV10", "before_relaxation": {"source": "a calculated one from the Alexandria database", "space_group": "P-3m1", "cell": {"a": 4.62, "c": 7.547}, "sites": [["Ag", "2d", "1/3", "2/3", 0.3852], ["Ca", "1a", 0, 0, 0], ["Te", "2d", "1/3", "2/3", 0.7671]]}}, "notes_on_the_results": {"notes": ["Through its 4 Te, Ag shares edges with 3 Ag and 3 Ca, and corners with 6 Ag (Ag–Te–Ag 104°) and 6 Ca. Through its 6 Te, Ca shares edges with 6 Ag and 6 Ca, and corners with 12 Ag.", "Learned potentials relaxed some other structures of this formula and put them higher, and DFT didn't calculate them. The nearest is in space group Pnma, and is estimated to lie about 95 meV per atom higher.", "The relaxed crystal is itself among the listed phases, one from Alexandria.", "No moments survive from a start with parallel spins.", "The band gap is direct, at Γ."]}, "run_times": {"relaxation_and_ground_state": ["The learned potential PET-MAD, first guess at the structure, which DFT may not use (5 atoms): 11 s on 4 vCPUs (AMD EPYC).", "r²SCAN+rVV10 single point, 3 runs (5 atoms): from 5 s (320 k-points) to 9 s (75 k-points, spin-polarised) on 4 vCPUs (Intel Xeon), summing to 19 s.", "r²SCAN+rVV10 relaxation (5 atoms, 75 k-points, 5 steps): 10 s on 4 vCPUs (Intel Xeon Platinum 8488C).", "r²SCAN+rVV10 single point with band energies, 2 runs (5 atoms, 75 k-points): 3 s (bands at 7 k-points) and 9 s (bands at 68 k-points) on 4 vCPUs.", "r²SCAN+rVV10+SOC single point with band energies, 2 runs (5 atoms, 75 k-points): 6 s (with a search for the band edges over many further k-points) and 9 s (bands at 9 k-points) on 4 vCPUs.", "Together these used 4.5 vCPU-minutes."]}}